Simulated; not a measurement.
{"formula": "Sr2TmTaO6", "space_group": "P2_1/c", "property": "refractive index and optical absorption", "method": {"name": "r²SCAN by independent particles, moved to HSE06's gap, without excitons, local fields, phonons or spin–orbit coupling", "program": "our DFT code"}, "notes": ["The 4f electrons of Tm are held in the core, so every transition from or to them is missing, and the real crystal can absorb light below these onsets.", "The onsets share the error of HSE06's gap. In our tests on 35 oxides of early transition metals to which it gave over 4 eV, HSE06's gap was always wider than the measured one, mostly an edge of absorption, by 1.0 eV on average.", "The remaining notes are on the crystal's structure and ground state.", "Tm is calculated as trivalent, with its 4f electrons held in the core, so their moment and levels are left out. Its PAW file is pslibrary's, regenerated with an added f projector that was set by agreement with VASP.", "Tm's empty 4f level may really lie below the conduction band, and narrow the gap.", "The gap in r²SCAN is usually too narrow, unless a real 4f level lies inside it.", "The ground state's values with spin–orbit coupling are our DFT code's without it, plus the changes that VASP finds in r²SCAN, since our DFT code can't add it with our PAW files that hold 4f electrons in the core."], "caution": "Some of these results are doubtful; see the notes after them.", "values": {"refractive_index_at_long_wavelengths": 1.95, "electronic_permittivity": 3.82, "refractive_index_at_589_nm": 1.99, "birefringence_at_long_wavelengths": 0.009, "birefringence_at_589_nm": 0.01, "abbe_number": 39, "onset_of_direct_absorption_at_1_per_μm_eV": 5.68, "onset_above_band_gap_eV": 0.16, "onset_of_direct_absorption_at_10_per_μm_eV": 5.89, "direct_absorption_at_589_nm_per_μm": 0, "efficiency_of_an_ideal_solar_cell_0.5_μm_thick_by_direct_absorption_percent": 0.0}, "structure": {"cell": {"a": 5.78, "b": 5.832, "c": 10.015, "beta": 125.1}, "sites": [["Sr", "4e", 0.2569, 0.0323, 0.7498], ["Tm", "2a", 0, 0, 0], ["Ta", "2d", 0.5, 0, 0.5], ["O", "4e", 0.188, 0.0195, 0.263], ["O", "4e", 0.2655, 0.7021, 0.0384], ["O", "4e", 0.3409, 0.2262, 0.0409]], "relaxed_in": "r²SCAN", "starting_structure": "a measured one from the Crystallography Open Database"}, "ground_state": {"method": "r²SCAN", "program": "our DFT code", "energy_above_hull_meV_per_atom": 0, "magnetic_order_without_4f_moments": "none"}, "notes_on_the_results": {"notes": ["Every transition is moved up by 1.06 eV, which makes the least direct gap 5.56 eV, as in HSE06. The band gap in HSE06 is 5.51 eV, and without phonons nothing is absorbed between the two.", "The transition across r²SCAN's least direct gap, at Γ, is weak: its Kane energy 2|p|²/m is 0.26 eV, as a mean over polarisations. That is summed over the 2 transitions within about 0.03 eV of the lowest. The first transition at that point whose mean Kane energy is 1 eV or more lies 0.24 eV higher.", "The polarisations' onsets lie close together: their spread, from where one reaches 1 per μm to where all do, is 0.05 eV.", "Up to 13 eV, the mean ε₂, smoothed, has peaks of 6.0 at 7.1 eV, 4.7 at 9.4 eV and 4.2 at 12.2 eV.", "Spin–orbit coupling, which is left out, narrows the least direct gap by an estimated 0.11 eV, and may move the onsets by as much.", "The remaining notes are on the crystal's structure and ground state.", "Learned potentials relaxed some other structures of this formula and put them higher, and DFT didn't calculate them, so one may still be lower."], "on_the_method": {"known_error": "We have no test with 4f electrons held in the core, and in our tests on 54 other crystals with direct gaps over 1.2 eV, it missed the refractive index measured below the gap by 3% on average."}}, "run_times": {"this_property": ["Our DFT code, HSE06 single point with band energies (20 atoms, 24 k-points, bands at 7 k-points): 2.3 min on 16 vCPUs (AMD EPYC).", "Our DFT code, r²SCAN single point with independent-particle optics, 2 runs (20 atoms, 75 k-points): 27 s (1 k-point for the optics, 75 empty bands) and 7.9 min (100 empty bands) on 4 vCPUs (AMD EPYC).", "Together these used 70 vCPU-minutes."]}}